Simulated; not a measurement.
{"property": "capture of carriers at a defect's level", "host": "zinc-blende InP", "formula": "InP", "space_group": "F-43m", "defect": "O on a site of P", "symbol": "O_P", "level": "(+1/0)", "series": ["Capture at the levels of O_P in zinc-blende InP", "Capture at the (+1/0) level of O_P in zinc-blende InP, alone and with a neighbouring defect", "Capture at the (+1/0) level of defects on a site of P in zinc-blende InP", "Capture at the (+1/0) level of O on an anion's site, in several hosts"], "method": "Every value is calculated by DFT, and not measured, in our plane-wave PAW DFT code. Each is under its method's name: the screened hybrid HSE06; DD-r²SCAN, which is r²SCAN with a share of 1/ε∞ = 0.103 of unscreened exact exchange; the middle-range hybrid HISS; or plain r²SCAN, whose gap is too narrow. The cell has 216 sites, on r²SCAN's lattice, with one mean-value k-point and smooth cutoffs centred on 510 eV (HSE06 and HISS) and 540 eV (DD-r²SCAN and r²SCAN). Each charge's start came from a search of many sites, shapes and spins in r²SCAN and HSE06, on an earlier build. HSE06 relaxed those starts. To find two states that a downhill path joins, one charge's structure is then given the other charge and relaxed. Each method relaxed both states at those spins, and followed each along the line through the minima, with closed shells kept unpolarised. Lower electronic states were searched for at both minima's structures, and not at the other points. The points take a looser SCF tolerance than the default, which moved a test's energy by under 0.2 meV. Where the carrier leaves its orbital on the defect, the difference of the two curves is extended as a straight line. Levels have Kumagai and Oba's correction (Phys. Rev. B 89, 195205), and count from that method's own band edges. The ions beyond the cell are added, as a second vibration that a point charge displaces, to the relaxation energies, Huang–Rhys factors, light, barriers and cross-sections. Cross-sections follow Alkauskas, Yan and Van de Walle (Phys. Rev. B 90, 075202), on each method's anharmonic curves. All take HSE06's electron–phonon coupling with the bands within 26 meV of the edge, uncorrected for the cell's charge, and a point charge's Sommerfeld factor at HSE06's harmonic mean mass. That analysis is by our own code. There is no spin–orbit coupling, dispersion term, vibrational entropy or narrowing of the gap by vibrations.", "lab_check": {"result": "This kind missed most of the marks that were set before it was compared with measurements. Only its levels passed. The figures are HSE06's, mostly for Si, Ge and GaN, and no gate oxide or silicon nitride was checked.", "levels": "Passed in HSE06 and DD-r²SCAN, and missed in the other two. 55 of 57 were found, and missed by 0.13 eV on average (10% of the gap), and by up to 0.67. DD-r²SCAN's missed by 0.13, HISS's by 0.18 and r²SCAN's by 0.28. Differences within a host missed by 0.14 eV, which is 90% of their mean size, though those over 0.2 eV had the right sign in 93% of pairs. The only three in oxides (Ga₂O₃ and ZnO) were all about 0.4 eV too shallow (34 to 71% of their depth). HSE06's gaps of GaN and AlN are 8% too narrow, and the other hybrids' 5 to 16% too wide. Oxides' gaps may be further off.", "relaxation_energies": "Missed. 20 were too large by 0.17 eV on average (53% of the measured mean), as an offset and not a factor, and the other hybrids' were larger still. In GaN about 0.07 eV of that comes from how the measured ones are defined. Changes within a host were good to 28%, and those over 0.1 eV had the right sign in 96% of pairs. Ten phonon energies were 37% too low, largely as they leave out the ions beyond the cell.", "light": "Missed. All 16 energies were too low, by 0.45 eV on average (17%; DD-r²SCAN's missed by 12% and HISS's by 11%) and by up to 1.3 in ZnO, though changes over 0.2 eV within a host all had the right sign. Ten widths in GaN were within 11% on average, but their order was unreliable.", "cross_sections": "Missed badly. 30 of 44 got a value. The 16 that release under three times their relaxation energy were off by a median factor of 10, and by up to 10⁵. The other 14 were off by a median factor of about 6,000, and by up to 10¹⁰ or more, nearly all too low, as were all 7 at attractive centres.", "barriers": "Missed. The cross-sections' own had a value for only 11, which missed by 0.02 eV on average, or as much as their size. Of the 16 classical barriers on the curves, 8 were under 0.1 eV, and the rest were 0.12 to 2.3 eV. So a high barrier or a small cross-section here doesn't show that the real capture is slow."}, "known_error": "A random sample, of 69 levels of 25 defects, was repeated in HSE06 in a cell about twice as large, at one k-point. In gaps over 2 eV the levels moved by 0.3% of the gap on average, the relaxation energies by 1.5% of their mean and the barriers by 5% of theirs. In narrower gaps those were 1.3%, 7% and 27%, the last mostly in a few cases. Cross-sections typically moved under twofold, but at worst by over 10⁵ (in Ge). By the later, fuller set of those repeats, about one in nine distances between the minima, and one in seven Huang–Rhys factors, moved by 10% or more. Searching 26 crossings in all coordinates changed their barriers by about 20% of their mean, and lowered 5 by over 0.1 eV. In a small cell, VASP's HSE06 repeated 172 sums of the two relaxation energies to 0.3% of their mean in the wider gaps, and to 0.5% in the narrower. In one more it ended in another electronic state, and was 55% higher. A barrier that rests on an extended curve is rough. Searching 61 defects again, with three times the random moves, found a lower state at 7 of their 183 stable charges (4%).", "definitions": "Q is the mass-weighted distance along the straight line from the higher charge's minimum (x = 0) to the lower's (x = 1). A charge's relaxation energy is its energy at the other's structure above its own minimum. Its phonon energy is from the cell's curvature along Q about that minimum, and its Huang–Rhys factor counts the phonons in its relaxation. A barrier on the curves is the least classical energy at which the two states meet, with the carrier at its band's edge. Tunnelling or a crossing off the line can make a real activation energy far lower, and a repulsive centre's field adds to it. Marcus's is (released − λ)²/4λ, for the mean relaxation energy λ, where the two are within twofold. A capture is inverted if it releases more than the final charge's relaxation energy. Light's energies are vertical ones, between the level and that band's edge. They're given where they lie in the gap and both charges keep the carrier on the defect, and don't show that it glows. A width is at half height, for a Gaussian. It takes one vibration along the line for all those in the cell, and so is narrower than they would give wherever soft and stiff ones both take part. A cross-section is for direct capture by many phonons alone, into one final structure, and is the coefficient over √(3kT/m), with the density-of-states mass. It leaves out capture through excited or hydrogen-like states, other vibrations, Auger capture and light, so a real one can be far larger. The carrier is taken to be in its band, though many oxides trap holes by themselves. A host's atom between the sites, with an empty site beside it, has sometimes just swung aside by about 1 Å, with its bonds whole. A small v is a vacancy.", "notes_with_values_in_HSE06_unless_they_name_another_method": ["Some of these results are doubtful; see the notes after them."], "band_gap_eV": {"HSE06": 1.35, "DD-r²SCAN": 1.48, "HISS": 1.73, "r²SCAN": 1.03}, "level_above_valence_band_eV": {"HSE06": 1.14, "DD-r²SCAN": 1.16, "HISS": 1.4, "r²SCAN": 0.87}, "distance_between_the_minima_u½Å": {"HSE06": 1.38, "DD-r²SCAN": 1.35, "HISS": 1.38, "r²SCAN": 1.3}, "longest_move_of_an_atom_Å": {"HSE06": 0.05, "DD-r²SCAN": 0.05, "HISS": 0.05, "r²SCAN": 0.05}, "part_of_each_relaxation_energy_from_ions_beyond_the_cell_eV": 0.03, "states": [{"charge": 1, "net_spin_μB": 0, "structure_in_HSE06": "One O lies on a 4-fold site of P, with 4 In at 2.36 Å.", "relaxation_energy_eV": {"HSE06": 0.12, "DD-r²SCAN": 0.12, "HISS": 0.13, "r²SCAN": 0.11}, "phonon_energy_meV": {"HSE06": 20, "DD-r²SCAN": 20, "HISS": 21, "r²SCAN": 20}, "Huang_Rhys_factor": {"HSE06": 5.3, "DD-r²SCAN": 5.2, "HISS": 5.6, "r²SCAN": 4.8}}, {"charge": 0, "net_spin_μB": 1, "structure_in_HSE06": "One O lies on a 4-fold site of P, with 4 In at 2.30 to 2.31 Å.", "relaxation_energy_eV": {"HSE06": 0.12, "DD-r²SCAN": 0.12, "HISS": 0.13, "r²SCAN": 0.11}, "phonon_energy_meV": {"HSE06": 21, "DD-r²SCAN": 21, "HISS": 22, "r²SCAN": 20}, "Huang_Rhys_factor": {"HSE06": 5.2, "DD-r²SCAN": 5.0, "HISS": 5.4, "r²SCAN": 4.6}}], "electron_capture": {"reaction": "O_P(+1) + e⁻ → O_P(0)", "centre": "attractive", "energy_released_eV": {"HSE06": 0.21, "DD-r²SCAN": 0.32, "HISS": 0.33, "r²SCAN": 0.16}, "barrier_on_the_curves_eV": {"HSE06": 0.02, "DD-r²SCAN": 0.08, "HISS": 0.07, "r²SCAN": 0.01}, "Marcus's_barrier_eV": {"HSE06": 0.02, "DD-r²SCAN": 0.08, "HISS": 0.07, "r²SCAN": 0.01}, "emitted_light_eV": {"HSE06": 0.09, "DD-r²SCAN": 0.2, "HISS": 0.19, "r²SCAN": 0.05}, "its_width_at_0_K_eV": {"DD-r²SCAN": 0.13, "HISS": 0.14}, "absorbed_light_that_frees_the_carrier_eV": {"HSE06": 0.33, "DD-r²SCAN": 0.44, "HISS": 0.46, "r²SCAN": 0.27}, "direct_multiphonon_cross_section_at_300_K_cm²": {"HSE06": 2e-13, "DD-r²SCAN": 3.9e-14, "HISS": 4.8e-14, "r²SCAN": 2.3e-13}, "its_range_among_the_hybrids_in_decades": 0.7, "in_HSE06": {"coupling_eV_per_u½Å": 0.066, "coupling_taken_at": "O_P(0)", "Sommerfeld_factor_at_300_K": 3.8, "coefficient_at_300_K_cm³_per_s": 8.4e-06, "cross_section_cm²": {"150 K": 3.2e-13, "450 K": 1.5e-13}, "its_activation_energy_near_300_K_eV": -0.02}}, "hole_capture": {"reaction": "O_P(0) + h⁺ → O_P(+1)", "centre": "neutral", "energy_released_eV": {"HSE06": 1.14, "DD-r²SCAN": 1.16, "HISS": 1.4, "r²SCAN": 0.87}, "barrier_on_the_curves_eV": {"HSE06": "over 2.5", "DD-r²SCAN": "over 2.5", "HISS": "over 2.5", "r²SCAN": 1.49}, "Marcus's_barrier_eV": {"HSE06": 2.14, "DD-r²SCAN": 2.26, "HISS": "over 2.5", "r²SCAN": 1.32}, "emitted_light_eV": {"HSE06": 1.02, "DD-r²SCAN": 1.04, "HISS": 1.27, "r²SCAN": 0.76}, "its_width_at_0_K_eV": {"HSE06": 0.13, "DD-r²SCAN": 0.13, "HISS": 0.14, "r²SCAN": 0.12}, "absorbed_light_that_frees_the_carrier_eV": {"HSE06": 1.26, "DD-r²SCAN": 1.28, "HISS": 1.53, "r²SCAN": 0.98}, "doubts_on_the_cross_section": "In HSE06 the capture releases over three times its relaxation energy, where one vibration gives far too little, and other routes usually take over. The coupling along the line is very weak, as it is where symmetry forbids it, so other vibrations, or a band just past the edge, may carry the capture.", "direct_multiphonon_cross_section_at_300_K_cm²": {"HSE06": "under 1e-24", "DD-r²SCAN": "under 1e-24", "HISS": "under 1e-24", "r²SCAN": "under 1e-24"}, "in_HSE06": {"coupling_eV_per_u½Å": 0.0003, "coupling_taken_at": "O_P(+1)", "Sommerfeld_factor_at_300_K": 1.0}}, "agreement_between_methods": {"the_level_lies": {"in the gap's upper half": "HSE06, DD-r²SCAN, HISS and r²SCAN"}, "the_lower_barrier_on_the_curves_is": {"the electron's": "HSE06, DD-r²SCAN, HISS and r²SCAN"}, "the_electron's_capture_is": {"inverted": "HSE06, DD-r²SCAN, HISS and r²SCAN"}, "the_hole's_capture_is": {"inverted": "HSE06, DD-r²SCAN, HISS and r²SCAN"}, "range_of_λ_among_the_hybrids_as_percent_of_its_mean": 9}, "atoms_in_HSE06": {"orbital_that_takes_the_carrier": "By Löwdin's projections at x = 0.5 and one k-point, which can make like atoms differ, it has 11% on In4 (mostly p), 11% on In3 (mostly p), 11% on In2 (mostly p), 10% on In1 (mostly p) and 6% on O1 (mostly s), and 11% on the half of the atoms that is furthest from the defect.", "bonds_and_near_distances_that_change_most_Å_from_+1_to_0": ["O1–In1 2.358 → 2.301", "In2–O1 2.363 → 2.313", "In4–O1 2.363 → 2.313", "In3–O1 2.363 → 2.313", "P1–In3 2.566 → 2.586", "In2–P2 2.566 → 2.586"], "columns": "atom | place at x = 0, in Å from the defect's middle | move to x = 1, in Å | moments at x = 0 and 1, in μB | Bader charges likewise", "nearest_atoms": ["O1 | 0.00 0.00 0.00 | 0.01 -0.01 0.01 | 0.00 0.04 | -1.28 -1.30", "In1 | 1.36 -1.36 1.36 | -0.03 0.03 -0.03 | 0.00 0.09 | 1.12 1.09", "In2 | -1.36 -1.36 -1.36 | 0.03 0.03 0.03 | 0.00 0.10 | 1.12 1.08", "In3 | -1.36 1.37 1.36 | 0.03 -0.03 -0.03 | 0.00 0.10 | 1.12 1.08", "In4 | 1.36 1.37 -1.36 | -0.03 -0.03 0.03 | 0.00 0.10 | 1.12 1.08", "P1 | -2.90 2.90 -0.02 | -0.01 0.01 0.02 | 0.00 0.02 | -0.98 -0.99", "P2 | -2.90 0.02 -2.90 | -0.01 -0.02 -0.01 | 0.00 0.02 | -0.98 -0.99"]}, "curves_in_HSE06": {"columns": "x | Q in u½Å | the cell's energy in eV above its own minimum, of O_P(+1) | of O_P(0). Brackets mark a point that the curve leaves out, as one charge's electrons are changing their state there or before it, and a dash one that wasn't obtained.", "points": ["-5.86 | -8.09 | 2.577 | –", "-4.18 | -5.77 | 1.380 | (1.979)", "-2.65 | -3.67 | 0.583 | (1.082)", "-1.24 | -1.71 | 0.133 | 0.440", "0.00 | 0.00 | 0.000 | 0.093", "0.25 | 0.35 | 0.006 | 0.053", "0.50 | 0.69 | 0.023 | 0.024", "0.75 | 1.04 | 0.052 | 0.006", "1.00 | 1.38 | 0.093 | 0.000", "2.21 | 3.05 | 0.471 | 0.149", "3.39 | 4.69 | 1.163 | 0.619", "4.54 | 6.28 | 2.170 | 1.419", "5.70 | 7.87 | 3.567 | 2.622"]}, "host_crystal": {"primitive_cell_Å": ["2.9534 -2.9534 0.0000", "-2.9534 0.0000 -2.9533", "2.9534 2.9534 0.0000"], "supercell_matrix": [[-3, -6, -3], [-3, 0, 3], [-3, 0, -3]], "nearest_image_Å": 17.7, "means_over_directions_in_r²SCAN": {"optical_permittivity": 9.74, "static_permittivity": 12.7, "mean_longitudinal_optical_phonon_meV": 42}, "masses_of_one_band_and_valley_in_HSE06": {"electron": {"density_of_states": 0.081, "harmonic_mean": 0.081}, "hole": {"density_of_states": 0.68, "harmonic_mean": 0.17}}}, "notes_on_the_results": {"notes_with_values_in_HSE06_unless_they_name_another_method": ["In this host bonds that should be equal can come out slightly unequal. "]}, "run_times": ["HSE06 relaxation and search for lower electronic states in our DFT code, 3 runs (216 atoms): 45 to 53 s each on one H200.", "HSE06 in our DFT code: both charges' relaxations, the points of both curves, and the searches for lower electronic states (216 atoms): 477 s on one H200.", "HSE06 relaxation of the perfect supercell, and band edges in the primitive cell, in our DFT code (216 atoms): 16 s on one H200.", "HSE06 electron–phonon couplings with the band edges in our DFT code (216 atoms): 556 s on one H200.", "DD-r²SCAN in our DFT code: both charges' relaxations, the points of both curves, and the searches for lower electronic states (216 atoms): 550 s on one H200.", "DD-r²SCAN relaxation of the perfect supercell, and band edges in the primitive cell, in our DFT code (216 atoms): 19 s on one H200.", "HISS in our DFT code: both charges' relaxations, the points of both curves, and the searches for lower electronic states (216 atoms): 528 s on one H200.", "HISS relaxation of the perfect supercell, and band edges in the primitive cell, in our DFT code (216 atoms): 26 s on one H200.", "r²SCAN in our DFT code: both charges' relaxations, the points of both curves, and the searches for lower electronic states (216 atoms): 2,129 s on 32 vCPUs (AMD EPYC).", "r²SCAN relaxation of the perfect supercell, and band edges in the primitive cell, in our DFT code (216 atoms): 64 s on 32 vCPUs (Intel Xeon)."]}